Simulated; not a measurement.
{"formula": "Cu3O2(BO3)", "space_group": "P2_1/c", "property": "orbital make-up of the electronic states", "method": {"name": "r²SCAN, with Löwdin's projections of the states", "program": "our DFT code", "known_error": "In our tests on 61 crystals, our DFT code and VASP agreed within 0.05 eV on a centre and 1 point on a share nine times in ten, but another choice of orbitals often changes a share by 10 to 60% of itself, and typically moves a centre by 0.1 eV, or by 0.3 for an early metal's d and 0.7 for a metal's p."}, "notes": ["Our DFT code projects the states on free atoms' orbitals, made orthogonal by Löwdin's method, and our own script averages over energy, so counts and shares are approximate.", "A shell's centre is the mean energy of the middle 80% of its filled states, over all its element's atoms, and its marks are the means around their 10% and 90% points. Its count includes its share of the bonds, so a formally empty shell has one too.", "What a shell has below the lowest energy that is counted, as in the 2s bands of N, O and F, is left out, so its count can be short.", "Energies are from the valence-band top, and states are counted down to −12 eV. A shell may have gaps between its marks, so its centre is a mean and needn't be a level. Weight in a distant band can pull a mark far out, and the centre too.", "The shares of the highest filled and the lowest empty state are means over any states that are degenerate with them. Those within 0.3 eV can differ, since a flatter band nearby can outweigh that state.", "The rest of the states lies in shells that aren't named, such as most elements' outer s, or in no orbital, as between the atoms. Most metals' empty p shells aren't projected on, so their neighbours' counts and shares take in part of that weight.", "The remaining notes are on the crystal's structure and ground state.", "r²SCAN can choose the wrong magnetic order, or give one to a crystal that really has none."], "caution": "The crystal's structure or ground state is in some doubt; see the notes after the results.", "values": {"filled_shells": {"Cu 3d": {"electrons_per_atom": 9.2, "centre_eV": -2.76, "lower_mark_eV": -5.5, "upper_mark_eV": -1.2}, "B 2p": {"electrons_per_atom": 1.0, "centre_eV": -6.18, "lower_mark_eV": -7.7, "upper_mark_eV": -2.8}, "O 2p": {"electrons_per_atom": 5.0, "centre_eV": -4.43, "lower_mark_eV": -7.7, "upper_mark_eV": -1.3}}, "shares_within_0.3_eV_of_the_valence_band_top_percent": {"O 2p": 51, "Cu 3d": 45, "the rest": 4}, "shares_within_0.3_eV_of_the_conduction_band_bottom_percent": {"O 2p": 56, "Cu 3d": 39, "B 2p": 1, "the rest": 4}, "shares_of_the_highest_filled_state_percent": {"O 2p": 53, "Cu 3d": 43, "the rest": 3}, "shares_of_the_lowest_empty_state_percent": {"O 2p": 54, "Cu 3d": 41, "B 2p": 1, "the rest": 5}}, "structure": {"cell": {"a": 3.261, "b": 9.351, "c": 11.868, "beta": 93.62}, "sites": [["Cu", "2a", 0, 0, 0], ["Cu", "2d", 0.5, 0, 0.5], ["Cu", "4e", 0.0924, 0.0218, 0.2755], ["Cu", "4e", 0.3936, 0.7325, 0.6231], ["B", "4e", 0.3557, 0.7373, 0.3702], ["O", "4e", 0.013, 0.5831, 0.6434], ["O", "4e", 0.2065, 0.128, 0.4116], ["O", "4e", 0.307, 0.6725, 0.2671], ["O", "4e", 0.3368, 0.6587, 0.4672], ["O", "4e", 0.4408, 0.618, 0.872]], "relaxed_in": "r²SCAN", "starting_structure": "a calculated one from the Materials Project"}, "ground_state": {"method": "r²SCAN", "program": "our DFT code", "energy_above_hull_meV_per_atom": 24, "magnetic_order": "antiferromagnetic"}, "notes_on_the_results": {"notes": ["The remaining notes are on the crystal's structure and ground state.", "Without a U, the gap in r²SCAN of a compound with moments on an open d shell can be several times too narrow."]}, "run_times": {"this_property": ["Our DFT code, r²SCAN single point with density of states (36 atoms, 81 k-points, 510-point k-mesh for the density of states, spin-polarised): 12 min on 16 vCPUs (AMD EPYC)."]}}